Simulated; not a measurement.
{"formula": "Ce3Al", "space_group": "P2_1/m", "property": "orbital make-up of the electronic states", "method": {"name": "r²SCAN, with Löwdin's projections of the states", "program": "our DFT code", "known_error": "In our tests on 61 crystals, our DFT code and VASP agreed within 0.05 eV on a centre and 1 point on a share nine times in ten, but another choice of orbitals often changes a share by 10 to 60% of itself, and typically moves a centre by 0.1 eV, or by 0.3 for an early metal's d and 0.7 for a metal's p."}, "notes": ["Our DFT code projects the states on free atoms' orbitals, made orthogonal by Löwdin's method, and our own script averages over energy, so counts and shares are approximate.", "A shell's centre is the mean energy of the middle 80% of its filled states, over all its element's atoms, and its marks are the means around their 10% and 90% points. Its count includes its share of the bonds, so a formally empty shell has one too.", "Energies are from the Fermi level, and states are counted down to −12 eV, or −17 for Ce 5d and Al 3p. A shell may have gaps between its marks, so its centre is a mean and needn't be a level. Weight in a distant band can pull a mark far out, and the centre too.", "Densities of states are of both spins, and are converged to about 5%, except beside narrow peaks and in dips. Those at the Fermi level are averaged over about 0.1 eV, so beside a steep edge they take in its tail.", "The rest of the states lies in shells that aren't named, such as most elements' outer s, or in no orbital, as between the atoms. Most metals' empty p shells aren't projected on, so their neighbours' counts and shares take in part of that weight.", "The d shell of Ce is wide enough to take in part of the neighbours' states, so its weight in the filled states and at the Fermi level can be too high.", "These states are calculated without spin–orbit coupling, which would split Ce 4f.", "The remaining notes are on the crystal's structure and ground state.", "A real form can lie above another if it is made at high pressure or temperature. DFT can also misrank two forms, as r²SCAN puts rutile above anatase, and hcp Co above bcc.", "r²SCAN leaves the 4f electron of trivalent Ce at the Fermi level, which can make an insulator a metal. A partly filled 4f shell has several states in r²SCAN, and a calculation can end in one that is up to 0.1 eV per atom above the lowest.", "r²SCAN can give a metal moments that are too large, or that the real one lacks, and can choose the wrong order."], "caution": "The crystal's structure or ground state is in some doubt; see the notes after the results.", "structure": {"cell": {"a": 6.755, "b": 5.264, "c": 11.866, "beta": 88.92}, "sites": [["Ce", "2e", -0.013, 0.25, 0.1747], ["Ce", "2e", 0.2429, 0.25, 0.8952], ["Ce", "2e", 0.2274, 0.25, 0.4236], ["Ce", "2e", 0.4977, 0.25, 0.7044], ["Ce", "2e", 0.7246, 0.25, 0.8962], ["Ce", "2e", 0.7748, 0.25, 0.4274], ["Al", "2e", -0.0047, 0.25, 0.6673], ["Al", "2e", 0.501, 0.25, 0.1561]], "relaxed_in": "r²SCAN", "starting_structure": "a measured one from the Crystallography Open Database"}, "values": {"filled_shells": {"Ce 5d": {"electrons_per_atom": 2.4, "centre_eV": -1.43, "lower_mark_eV": -3.7, "upper_mark_eV": -0.4}, "Ce 4f": {"electrons_per_atom": 1.1, "centre_eV": -0.47, "lower_mark_eV": -1.4, "upper_mark_eV": -0.1}, "Al 3p": {"electrons_per_atom": 1.8, "centre_eV": -1.52, "lower_mark_eV": -2.3, "upper_mark_eV": -0.6}}, "states_at_the_fermi_level_per_eV_per_atom": 1.78, "mean_states_per_eV_per_atom_in_ranges_from_the_fermi_level": {"−1.5 to 0 eV": 1.43, "−0.3 to 0 eV": 1.76, "0 to 0.3 eV": 2.34, "0 to 1.5 eV": 5.61}, "shares_at_the_fermi_level_percent": {"Ce 4f": 62, "Ce 5d": 29, "Al 3p": 3, "the rest": 5}, "states_at_the_fermi_level_per_eV_per_atom_of_its_element": {"Ce 5d": 0.68, "Ce 4f": 1.48, "Al 3p": 0.24}}, "ground_state": {"method": "r²SCAN", "program": "our DFT code", "energy_above_hull_meV_per_atom": 11, "magnetic_order": "ferromagnetic", "kind_of_order_is_decided_in_this_method": false}, "notes_on_the_results": {"notes": ["Within 1.5 eV of the Fermi level the density of states, per eV and atom and averaged over about 0.1 eV, is highest (7.26) at +0.80 eV. Within 1.5 eV of the Fermi level it is lowest (1.10) at −0.75 eV.", "The remaining notes are on the crystal's structure and ground state.", "The crystal's relaxation moved far from the starting structure.", "Its volume ends 7% smaller than in the measured structure from which it began, which is beyond the usual error.", "The crystal lies 11 meV per atom above another structure of this formula, one from the Materials Project in space group Pm-3m.", "The magnetic order is undecided, since the lowest states are too close to rank with confidence."]}, "run_times": {"this_property": ["Our DFT code, r²SCAN single point with density of states (16 atoms, 126 k-points, 780-point k-mesh for the density of states, spin-polarised): 5.1 min on 16 vCPUs (AMD EPYC)."]}}